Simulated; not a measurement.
{"formula": "LaNi2Au3", "space_group": "Imm2", "property": "optical response and colour of a metal", "method": {"name": "r²SCAN", "program": "dft", "known_error": "In our tests on 21 metals, its reflectance near 633 nm missed the measured one by 4 percentage points in the median, but by 19 to 28 in copper, TiN and AuAl₂, and in an earlier test by 38 in VN."}, "notes": ["The spectrum is that of independent particles, without local fields or spin–orbit coupling. The free electrons' damping isn't calculated, but taken as 0.1 eV. The transitions between bands are smeared by 0.1 eV, and their lifetimes, which would smooth peaks and dips, are left out.", "A reflectance is a flat surface's at normal incidence, and the colour is that of its mirror reflection in daylight. They and ε are means over polarisations. The film is free-standing and has that mean ε, and the sunlight is AM1.5G. The sphere is far smaller than the wavelength, and a value for a range is a mean over photon energy.", "r²SCAN puts the filled d bands of Au too high, so any transitions from them begin too low, in a true metal by some tenths of an eV. r²SCAN misplaces the f levels of La, so the transitions from or to them are unreliable.", "The lowest plasmon is taken as the first energy at which ε₁ rises through zero with an ε₂ under 2, or under 5 if that zero is sharp. The strongest peak of energy loss can lie far higher. Over 8 eV ε₁ often grazes zero, so the plasmon can be many eV wide, and another zero could have counted. Its energy hasn't been tested against measurement."], "values": {"unscreened_plasma_energy_of_free_electrons_eV": 2.08, "least_unscreened_plasma_energy_over_polarisations_eV": 1.88, "polarisation_of_plasmon_and_onset": "along a", "lowest_plasmon_eV": 10.55, "interband_onset_eV": null, "reflectance_percent": {"450 nm": 44, "550 nm": 54, "633 nm": 57, "650 nm": 57}, "permittivity_at_633_nm": {"ε1": -3.0, "ε2": 20}, "interband_ε2": {"0.5 eV": 41, "0.75 eV": 57, "1 eV": 57, "1.25 eV": 41, "1.5 eV": 31, "2 eV": 19, "3 eV": 13, "5 eV": 7.6}, "plasmonic_quality_−ε1/ε2_at_633_nm": 0.15, "colour_CIELAB": {"L*": 78, "a*": 0, "b*": 8, "C*": 8}, "sunlight_absorbed_by_an_opaque_piece_percent": 42, "daylight_through_a_10_nm_film_percent": 27, "width_of_hyperbolic_range_eV": 0.0, "absorption_of_a_small_sphere_in_water_um2_per_um3": {"400 to 700 nm": 17, "700 to 1350 nm": 4.3}, "mean_interband_ε2_from_800_to_2500_nm": 47}, "structure": {"cell": {"a": 5.487, "b": 5.29, "c": 7.249}, "sites": [["La", "2a", 0, 0, 0], ["Ni", "4d", 0, 0.2551, 0.3721], ["Au", "2b", 0, 0.5, 0.7277], ["Au", "4c", 0.2489, 0, 0.6145]], "relaxed_in": "r²SCAN", "starting_structure": "a guess, made by putting other elements into a structure that a learned potential had relaxed, and scaling its cell"}, "ground_state": {"method": "r²SCAN", "program": "dft", "energy_above_hull_meV_per_atom": 93, "magnetic_order": "none"}, "notes_on_the_results": {"notes": ["The free electrons' plasma energy is 2.08 eV (2.2 along a, 1.9 along b and 2.2 along c). The plasmon is given for light polarised along a, where the crystal conducts best. That polarisation's ε₁ first rises through zero at 0.24 eV, but with an ε₂ of 58 that is too damped to count as a plasmon. The lowest zero that is sharp, or has little loss, is the plasmon at 10.55 eV.", "Up to 8 eV, the mean ε₂ of the transitions between bands has a local peak of 63 at 0.9 eV. For light polarised along a, the ε₂ of the transitions between bands is already over 1 at 0.3 eV, the lowest energy that is looked at, so no onset is given. A clear window, in which it stays under 1 just above the plasmon, is looked for only where the plasmon lies under 5 eV.", "At 633 nm, depending on the polarisation, it reflects 59% along a, 54% along b and 58% along c, a contrast of 5 points.", "The absorption of a small sphere of it in water has no strong, clear peak between 0.5 and 5 eV, but rises to 63 μm² per μm³ by 5 eV. The sphere's plasmon needs ε₁ near −3.5 and a small ε₂.", "From 2.40 eV to 3.21 eV, ε₁ is negative for one polarisation and positive for another, and that is the widest of several such stretches. But to count as hyperbolic it has to be larger in size than ε₂ in both, and no such range is 0.05 eV wide. Within that stretch it comes nearest at 2.96 eV, where ε is 0.47 + 15i along a, 2.6 + 13i along b and −1.8 + 12i along c."]}, "run_times": {"this_property": ["r²SCAN single point with independent-particle optics (6 atoms, 8×8×8 k-mesh, 108 bands, k·p interpolation between the k-points): 2.0 min on 4 vCPUs (AMD EPYC)."]}}